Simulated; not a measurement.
{"material": "Au₅Sn with Ga on 1 of 4 Sn sites", "family": "alloyed compounds of solder joints and wire bonds", "design": {"compound": "Au5Sn", "pad_additive": "none", "pad_percent": 20, "solder_additive": "Ga", "solder_percent": 10}, "formula": "Au20Sn3Ga", "started_from": "a measured structure of the plain compound (Osada et al., Transactions of the Japan Institute of Metals, 1974; Crystallography Open Database 1510571)", "space_group_of_that_start": "R32", "method": "r²SCAN, at 0 K, with the cell and atoms relaxed and without spin–orbit coupling", "check_against_measurements": {"summary": "For plain compounds the change of volume passed its check against diffraction, where differences between two missed by 1.6 percentage points (root mean square, 106 crystals), or 2.1 for those of Fe and Co (19). So did an additive's effect on it in alloys without Fe or Co, missing by 0.8 in 10 series. The heat was compared with calorimetry on 52 crystals, and on 11 additions, whose effects it missed by 3.7 kJ for each mole of atoms, against a bar of 2.5, and the energy above rivals is unchecked.", "properties": {"change of volume": {"bar": "missed, with an error in an additive's effect of 1.01 percentage points in alloys with Fe or Co, the only ones that missed, against a bar of 1 and 1.7 for predicting no change", "least_change_taken_as_resolved": "2.2 percentage points"}, "heat of reaction": {"bar": "missed, with an error in a change of 11 kJ for each mole of atoms, against a bar of 8 and 27 for predicting no change", "least_change_taken_as_resolved": "11.1 kJ/mol of atoms"}}}, "warnings": "The compound is in the lowest of the ordered structures that were tried, which isn't always the one that is known, and it may form only when hot or under pressure. Most measured compounds of Cu, Ni, Fe and Co give out more heat than is calculated, so a positive heat needn't mean that one doesn't form. The rivals are the elements and a list of binary compounds, calculated in the same way, with no solid solutions or ternary compounds. Phonons aren't tested.", "volume_change_on_forming_from_the_solid_elements_percent": -3.89, "heat_of_formation_kJ_per_mole_of_atoms": -2.88, "energy_above_its_rivals_kJ_per_mole_of_atoms": 3.52, "rivals_lowest_mixture_by_shares_of_the_atoms": {"Au": 0.667, "AuGa": 0.083, "AuSn": 0.25}, "largest_move_of_an_atom_on_relaxing_angstrom": 0.09, "largest_strain_of_the_cells_shape_percent": 1.0, "passes_the_test_of_stability": true, "test_of_stability": "On relaxing, no atom moves by over 0.6 Å and the cell's shape strains by at most 12%. The crystal also lies at most 5 kJ for each mole of atoms above its rivals, or, if the compound without additives already lies above its own rivals, at most 5 kJ more than that.", "volume_cubic_angstrom_per_atom": 18.127, "density_g_per_cm3": 16.662, "structure_before_relaxing": {"cell_angstrom": [[5.6567, -5.1347, 0.0], [5.6567, 5.1347, 0.0], [-4.6608, 0.0, 7.5744]], "symbols": ["Au", "Au", "Au", "Au", "Au", "Ga", "Au", "Au", "Au", "Au", "Au", "Sn", "Au", "Au", "Au", "Au", "Au", "Sn", "Au", "Au", "Au", "Au", "Au", "Sn"], "fractional_positions": [[0.24605, 0.74605, 0.8307], [0.25395, 0.75395, 0.1693], [0.91315, 0.58685, 0.5], [0.16843, 0.33158, 0.66315], [0.91843, 0.58157, 0.83685], [0.75, 0.25, 0.5], [0.74605, 0.24605, 0.8307], [0.75395, 0.25395, 0.1693], [0.41315, 0.08685, 0.5], [0.66842, 0.83158, 0.66315], [0.41843, 0.08158, 0.83685], [0.25, 0.75, 0.5], [0.99605, 0.99605, 0.3307], [0.00395, 0.00395, 0.6693], [0.66315, 0.83685, -0.0], [0.91842, 0.58157, 0.16315], [0.66842, 0.83157, 0.33685], [0.5, 0.5, 0.0], [0.49605, 0.49605, 0.3307], [0.50395, 0.50395, 0.6693], [0.16315, 0.33685, 0.0], [0.41843, 0.08157, 0.16315], [0.16842, 0.33158, 0.33685], [0.0, 0.0, 0.0]]}, "structure_after_relaxing": {"cell_angstrom": [[5.6749, -5.0631, 0.0111], [5.6749, 5.0631, 0.0111], [-4.6601, 0.0, 7.5615]], "symbols": ["Au", "Au", "Au", "Au", "Au", "Ga", "Au", "Au", "Au", "Au", "Au", "Sn", "Au", "Au", "Au", "Au", "Au", "Sn", "Au", "Au", "Au", "Au", "Au", "Sn"], "fractional_positions": [[0.24356, 0.74674, 0.82882], [0.25326, 0.75644, 0.17118], [0.91104, 0.57994, 0.5004], [0.16447, 0.33031, 0.66082], [0.91655, 0.57094, 0.8277], [0.74992, 0.25008, 0.5], [0.74587, 0.24544, 0.82784], [0.75456, 0.25413, 0.17216], [0.42006, 0.08896, 0.4996], [0.66669, 0.83257, 0.6652], [0.4165, 0.08326, 0.8363], [0.24642, 0.75358, 0.5], [0.98862, 1.0023, 0.33326], [-0.0023, 0.01138, 0.66674], [0.66498, 0.83129, -0.00416], [0.91674, 0.5835, 0.1637], [0.66969, 0.83553, 0.33918], [0.49883, 0.50117, 0.0], [0.50132, 0.49257, 0.33511], [0.50743, 0.49868, 0.66489], [0.16871, 0.33502, 0.00416], [0.42906, 0.08345, 0.1723], [0.16743, 0.33331, 0.3348], [0.00055, -0.00055, 0.0]]}, "additives_sites": "One ordered arrangement, the lowest that the learned potential PET-MAD found on relaxing candidates. It also gave the starting volume.", "unused_percentage": "Where the design's additive is \"none\", nothing is added, and the percentage beside it has no effect.", "run_times": ["search of arrangements with the learned potential PET-MAD (24 atoms): 9 s on 16 vCPUs (AMD EPYC).", "r²SCAN relaxation of the cell, 2 runs (24 atoms): 648 to 3,287 s each on 16 vCPUs (Intel Xeon).", "r²SCAN bands in the DFT code (24 atoms): 301 s on 16 vCPUs (Intel Xeon)."]}